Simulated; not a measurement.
{"formula": "NbIrSn", "space_group": "F-43m", "property": "elastic stiffness", "method": {"name": "r²SCAN, from the stresses under strains of about 1% with the atoms relaxed, at 0 K", "program": "dft", "known_error": "In our tests of r²SCAN on semiconductors and insulators without moments, the bulk modulus was typically 6% from the measured one (167 crystals), and the shear modulus 4%, mostly too high (57)."}, "notes": ["The constants are the independent ones, in Voigt's notation.", "The first three moduli are a polycrystal's, as Hill's means of Reuss's and Voigt's bounds, and they give the sound speeds and the Debye temperature. The hydrostatic bulk modulus is a single crystal's, in the limit of zero pressure. The minimum conductivity is Cahill's estimate of what vibrations alone would carry in the same solid fully disordered, at high temperature, and isn't the crystal's.", "An elastically stable crystal can still have unstable vibrations.", "The values leave out spin–orbit coupling.", "The remaining notes are on the crystal's structure and ground state.", "In an intermetallic compound, boride, carbide or silicide of a transition metal, the gap in r²SCAN can be too wide as well as too narrow."], "values": {"bulk_modulus_GPa": 187, "shear_modulus_GPa": 78.3, "young_modulus_GPa": 206, "poisson_ratio": 0.32, "elastically_stable": true, "elastic_constants_GPa": {"C11": 284, "C12": 139, "C44": 82.3}, "density_g_per_cm3": 11.2, "hydrostatic_bulk_modulus_GPa": 187, "bulk_modulus_bounds_GPa": [187, 187], "shear_modulus_bounds_GPa": [78.2, 78.4], "universal_anisotropy_index": 0.02, "bulk_over_shear_modulus": 2.39, "young_moduli_along_x_y_z_GPa": [193, 193, 193], "linear_compressibilities_along_x_y_z_per_TPa": [1.78, 1.78, 1.78], "longitudinal_sound_speed_km_per_s": 5.09, "transverse_sound_speed_km_per_s": 2.64, "mean_sound_speed_km_per_s": 2.95, "debye_temperature_K": 325, "minimum_lattice_thermal_conductivity_W_per_m_K": 0.79}, "structure": {"cell": {"a": 6.202}, "sites": [["Nb", "4a", 0, 0, 0], ["Ir", "4c", 0.25, 0.25, 0.25], ["Sn", "4b", 0.5, 0.5, 0.5]], "relaxed_in": "r²SCAN", "starting_structure": "a calculated one from the Alexandria database"}, "ground_state": {"method": "r²SCAN", "program": "dft", "energy_above_hull_meV_per_atom": 0, "magnetic_order": "none"}, "run_times": {"this_property": ["r²SCAN relaxation in a fixed cell for the elastic constants, 2 runs (3 atoms, 1,024 k-points): 25 s (3 steps) and 28 s (4 steps) on 4 vCPUs (AMD EPYC)."]}}